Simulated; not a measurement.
{"formula": "Sr3GeSe4", "space_group": "Pmm2", "property": "second-order optical susceptibility", "method": {"name": "r²SCAN perturbation theory to third order, for the electrons at low frequency with the ions held, on the structure from r²SCAN+rVV10", "program": "The DFT code, with our own scripts for the figures over directions", "known_error": "In our tests on CdTe, ZnGeP₂, GaAs and ZnO, whose gaps in r²SCAN are under 1.5 eV, the largest entries were 1.2, 1.2, 1.35 and 3.2 times those measured with infrared light (ZnO's by Zu et al., arXiv:2304.14532), and a smaller entry was far rougher."}, "notes": ["The response has local fields but no excitons, and keeps r²SCAN's own gap, which is about 1.8 eV on its k-mesh, though a mesh can miss the band edges.", "d is half of χ⁽²⁾, in Voigt's notation with x, y and z along a, b and c. Symmetry, and Kleinman's at low frequency, gives the entries that aren't listed, and all change sign in the inverted crystal.", "A powder's d is Kurtz and Perry's root mean square over orientations, which ignores phase matching. The largest d is a size, without its sign.", "The remaining notes are on the crystal's structure and ground state.", "The gap in r²SCAN+rVV10 is typically 20 to 30% too narrow, by our tests."], "caution": "The crystal's structure or ground state is in some doubt; see the notes after the results.", "values": {"powder_d_pm_per_V": 91.2, "largest_d_with_pump_and_harmonic_polarised_alike_pm_per_V": 159, "light_polarised_for_that_d": "at θ = 52° from z and φ = 0° from x", "d_pm_per_V": {"d31": -130, "d33": -44.8, "d32": -6.6}, "refractive_indices_for_light_polarised": {"along a": 2.78, "along b": 2.501, "along c": 2.455}, "miller_ratio_pm_per_V": 0.501}, "structure": {"cell": {"a": 4.287, "b": 12.236, "c": 4.424}, "sites": [["Sr", "1a", 0, 0, 0], ["Sr", "2h", 0.5, 0.2553, 0.4967], ["Ge", "1b", 0, 0.5, 0.0299], ["Se", "1c", 0.5, 0, 0.4996], ["Se", "1d", 0.5, 0.5, 0.3894], ["Se", "2g", 0, 0.2581, 0.9977]], "relaxed_in": "r²SCAN+rVV10", "starting_structure": "a calculated one from the Open Quantum Materials Database"}, "ground_state": {"method": "r²SCAN+rVV10", "program": "dft", "energy_above_hull_meV_per_atom": 69, "magnetic_order": "none"}, "notes_on_the_results": {"notes": ["Miller's ratio is the powder's d over the cube of the mean linear susceptibility. The run bounds its own numerical error at 0.14 pm/V in an entry of d.", "The remaining notes are on the crystal's structure and ground state.", "The crystal's relaxation began in space group Pm with 8 atoms in the primitive cell, and ended within 0.03 Å of the higher symmetry of space group Pmm2.", "Another structure of this formula, one from Alexandria in space group Pmn2_1, lies 19 meV per atom below the crystal."]}, "run_times": {"this_property": ["r²SCAN DFPT Raman tensors and χ⁽²⁾ with their ground state (8 atoms, 60 k-points, 1,536-point k-mesh for the density and further k-points of its own for the field's response): 27 min on 16 vCPUs (Intel Xeon)."]}}